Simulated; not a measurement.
{"title": "Hf dissolved in NbSi₂", "series": ["Guests in NbSi₂, on the Nb site", "Guests in NbSi₂, on the Si site", "Hf in silicides, on a metal's site", "Hf in silicides, on a non-metal's site"], "method": "Plane-wave PAW DFT in our DFT code, in a neutral periodic cell of the ideal crystal, of fixed size, at 0 K, with no zero-point energy or spin–orbit coupling. The learned potential PET-OMat-S 1.0 proposed starting structures, and gives none of the values. r²SCAN relaxed them with quicker settings: a 2×2×2 k-mesh, a smearing of 0.2 eV, coarser grids, larger cores for a host's late metals, and plane waves that fade out around 390 eV. r²SCAN's energies are single points at those structures, on a 5×5×5 mesh (interpolated from a coarser one) with that cutoff at 390 eV and a search for lower electronic and magnetic states, and are extrapolated from a smearing of 0.1 eV to none. PBEsol, RPBE and optB86b-vdW gave single points on the coarse mesh, with spin only where r²SCAN has moments and with those structures stretched to each one's own lattice, and take r²SCAN's correction for the mesh.", "definitions": "A solution energy is that of putting one guest atom in the crystal, and is positive where that costs energy. The guest comes from hexagonal close-packed Hf. A removed host atom goes to a reservoir at either of two limits. Each is where the host meets that pure element (body-centred cubic Nb; diamond-cubic Si) or, if that comes first, where the other element's vacancies cost nothing. Each method has its own limits, which are named as in r²SCAN. These are outer bounds, which ignore antisites, the host's other compounds and any that the guest would form. A relaxation volume is by how much the defect would swell the crystal at a fixed shape (which the bulk modulus also assumes), from the cell's pressure. The strain energy is roughly what that swelling would take off the solution energy, and hasn't been taken off. A route's highest saddle includes the making of any vacancy, and so is its activation energy in equilibrium, along its easiest direction. Routes and sites that aren't listed aren't compared, and may be lower.", "known_errors": "These solution energies haven't been checked against measurements. In compounds, activation energies were on average 51% off the measured ones, and 9 of 10 were too high. That misses our mark for the values. In tests, a final mesh 1.6 times as dense moved 9 solution energies by 0.03 eV on average (0.9% of their size, and 0.06 eV at most). Cells of twice the size moved 15 solution energies by 0.05 eV on average (1.4% of their size, and 0.19 eV at most). VASP in our DFT code's place moved 9 solution energies by 0.01 eV on average (0.3% of their size, and 0.03 eV at most).", "doubts": ["Some of these results are doubtful; see the notes after them."], "host": {"name": "NbSi₂", "structure": "CrSi₂ type", "space_group": "P6_222 (180)", "r²SCAN lattice constants, Å": [4.795, 4.795, 6.582], "r²SCAN bulk modulus, GPa": 185, "supercell": "162 sites, at least 13.16 Å from their images", "formation energy, eV per atom": {"r²SCAN": -0.54, "PBEsol": -0.66, "RPBE": -0.53, "optB86b-vdW": -0.53}, "r²SCAN mean Bader charges, e": {"Nb": 0.9, "Si": -0.45}, "r²SCAN chemical potentials, in eV from the pure elements'": {"Nb-rich": {"Nb": 0.0, "Si": -0.8}, "Si-rich": {"Nb": -1.61, "Si": 0.0}}}, "sites": {"on the Nb site": {"solution energy, eV": {"against pure Nb": {"r²SCAN": 0.21, "PBEsol": 0.17, "RPBE": 0.23, "optB86b-vdW": 0.12}, "Nb-rich": {"r²SCAN": 0.21, "PBEsol": 0.17, "RPBE": 0.23, "optB86b-vdW": 0.12}, "Si-rich": {"r²SCAN": -1.39, "PBEsol": -1.81, "RPBE": -1.35, "optB86b-vdW": -1.47}}, "agreement": "r²SCAN, PBEsol, RPBE and optB86b-vdW put its value against pure Nb from 0.12 to 0.23 eV, a spread of 52% of r²SCAN's value.", "in r²SCAN": {"guest's nearest atoms' distances, Å": {"Si": [2.64, 2.64, 2.64, 2.64, 2.75, 2.75, 2.75, 2.75, 2.86, 2.86], "Nb": [3.24, 3.24, 3.24, 3.24]}, "guest's Bader charge, e": 1.36, "guest's Bader volume, Å³": 12.7, "guest's moment, μB": 0.0, "relaxation volume, Å³": 3.9, "those distances in the perfect crystal, Å": {"Si": [2.61, 2.61, 2.61, 2.61, 2.74, 2.74, 2.74, 2.74, 2.84, 2.84], "Nb": [3.25, 3.25, 3.25, 3.25]}, "guest's distance from the site, Å": 0.0, "largest move of a host atom, Å": 0.03, "strain energy of the fixed cell, eV": 0.0, "atoms around the guest (x y z from it, Å)": "Si -1.26 -0.67 2.22; Si 1.26 0.67 2.22; Si 1.27 -0.67 -2.22; Si -1.27 0.67 -2.22; Si 2.42 -1.32 0.00; Si -2.42 1.32 0.00; Si -2.42 -1.32 0.00; Si 2.42 1.32 0.00; Si 0.00 -2.86 0.00; Si 0.00 2.86 0.00; Nb -1.19 2.07 2.19; Nb 1.19 -2.07 2.19; Nb -1.19 -2.07 -2.19; Nb 1.19 2.07 -2.19"}}, "on the Si site": {"solution energy, eV": {"against pure Si": {"r²SCAN": 1.64, "PBEsol": 1.87, "RPBE": 1.67, "optB86b-vdW": 1.59}, "Nb-rich": {"r²SCAN": 0.84, "PBEsol": 0.88, "RPBE": 0.88, "optB86b-vdW": 0.79}, "Si-rich": {"r²SCAN": 1.64, "PBEsol": 1.87, "RPBE": 1.67, "optB86b-vdW": 1.59}}, "agreement": "r²SCAN, PBEsol, RPBE and optB86b-vdW put its value against pure Si from 1.59 to 1.87 eV, a spread of 17% of r²SCAN's value.", "in r²SCAN": {"guest's nearest atoms' distances, Å": {"Si": [2.68, 2.68, 2.78, 2.8, 2.8, 3.15, 3.15, 3.24, 3.24], "Nb": [2.74, 2.75, 2.84, 2.84, 2.87]}, "guest's Bader charge, e": 1.23, "guest's Bader volume, Å³": 13.3, "guest's moment, μB": 0.0, "relaxation volume, Å³": 11.0, "those distances in the perfect crystal, Å": {"Si": [2.56, 2.56, 2.63, 2.84, 2.84, 3.16, 3.16], "Nb": [2.61, 2.61, 2.74, 2.74, 2.84]}, "guest's distance from the site, Å": 0.06, "largest move of a host atom, Å": 0.15, "strain energy of the fixed cell, eV": 0.03, "atoms around the guest (x y z from it, Å)": "Si -1.25 0.67 2.28; Si -0.04 -1.42 -2.28; Nb 1.26 -0.73 2.33; Nb 0.00 1.45 -2.33; Si -2.40 -1.39 0.00; Si 0.07 2.80 -0.04; Si 2.46 -1.34 0.04; Nb -2.46 1.42 0.03; Nb 0.00 -2.84 -0.03; Nb 2.49 1.44 0.00; Si -1.16 -1.98 2.16; Si -2.29 -0.01 -2.16; Si 2.40 -0.02 -2.18; Si 1.18 2.09 2.18"}}}, "compared": {"Nb-rich": {"lowest of these sites": {"r²SCAN": "Nb site", "PBEsol": "Nb site", "RPBE": "Nb site", "optB86b-vdW": "Nb site"}, "each route's highest saddle over the guest on its lowest site, eV": {"by Nb vacancies": {"r²SCAN": 8.75, "PBEsol": 8.67, "RPBE": 8.14, "optB86b-vdW": 8.28}}}, "Si-rich": {"lowest of these sites": {"r²SCAN": "Nb site", "PBEsol": "Nb site", "RPBE": "Nb site", "optB86b-vdW": "Nb site"}, "each route's highest saddle over the guest on its lowest site, eV": {"by Nb vacancies": {"r²SCAN": 7.14, "PBEsol": 6.7, "RPBE": 6.56, "optB86b-vdW": 6.68}}}}, "notes_on_the_results": {"doubts": ["The route by Nb vacancies has doubts, which its own record lists."]}, "run_times": ["r²SCAN relaxation of the perfect supercell, in our DFT code (162 atoms): 75 s on 16 vCPUs (AMD EPYC).", "r²SCAN single points at the full cutoff, on the fine mesh with a search for lower electronic states, and on the coarse mesh, in our DFT code, 3 runs (162 atoms): 33 to 38 s each on one H100.", "single points in PBEsol, RPBE, optB86b-vdW, in our DFT code, 3 runs (162 atoms): 10 to 15 s each on one H100.", "relaxations of a reference crystal or molecule in each functional, in our DFT code, 8 runs (1 to 9 atoms): 5 to 38 s each on 8 vCPUs (AMD EPYC).", "a search for single sites' forms with the learned potential PET-OMat-S 1.0, which only proposes structures, 2 runs (162 atoms): 46 to 64 s each on 4 vCPUs (Intel Xeon).", "r²SCAN relaxations of one site, in our DFT code, 2 runs (162 atoms): 118 to 142 s each on 8 vCPUs (AMD EPYC 9755, Intel Xeon 6975P-C)."]}